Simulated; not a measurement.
{"formula": "FePd7", "space_group": "I4/mmm", "property": "surface energy and work function", "of": {"face": "(1 0 1)", "terminations": ["Pd, with Pd at 0.49 Å, Pd at 0.94 Å, Pd at 1.39 Å, Pd at 1.88 Å, Pd at 2.37 Å and Fe at 2.83 Å beneath it as cut", "Pd, with Fe at 0.45 Å beneath it as cut"]}, "method": {"name": "r²SCAN on a slab", "program": "dft", "known_error": "In our r²SCAN tests on four faces of Fe and Ni, work functions were 0.25 to 1.0 eV too low, and Fe's mean surface energy matched measurement; other magnets' are untested."}, "notes": ["The slab was started in the crystal's magnetic order, and no other was tried at the face.", "The surface stress is rough: in our test on one face of a metal, it went from 0.8 to 1.9 N/m with the mesh and the thickness.", "The moments are sizes, for each element's outermost atoms, however deep those lie. Each is within a sphere whose radius is about 0.4 of its atom's shortest bond, so a change in that bond at the face changes the value by that alone.", "The cut breaks 45.1 Pd–Pd (2.70 to 2.81 Å) and 12.9 Fe–Pd (2.70 to 2.75 Å) bonds per nm², for the two new faces together.", "The slab's two sides differ, so its energy and stress are their means, and any pair of numbers is in the order of the terminations.", "The slab is bare and stoichiometric. A learned potential (PET-OMat) chose its cut and starting positions, from which r²SCAN relaxed it, with its middle held. A reconstruction may have been missed, and no other thickness was tried.", "The remaining notes are on the crystal's structure and ground state.", "r²SCAN puts the magnetic metals Cr, Fe and Co too low in energy beside many of their compounds, so one that has been made can seem unstable, most of all where that element is among its competing phases.", "r²SCAN can give a metal moments that are too large, or that the real one lacks, and can choose the wrong order."], "structure": {"cell": {"a": 3.892, "c": 15.489}, "sites": [["Fe", "2a", 0, 0, 0], ["Pd", "2b", 0, 0, 0.5], ["Pd", "4e", 0, 0, 0.2511], ["Pd", "8g", 0, 0.5, 0.1205]], "relaxed_in": "r²SCAN", "starting_structure": "a calculated one from the Alexandria database", "slab": {"atoms": 24, "thickness_A": 11.3, "surface_cell": {"a": 3.89, "b": 8.22, "gamma": 103.7}}}, "values": {"mean_surface_energy_J_per_m2": 1.89, "work_function_eV": [4.81, 4.58], "mean_tensile_surface_stress_averaged_over_directions_N_per_m": 1.8, "outer_atoms_move_out_from_slab_middle_A": [{"Pd": -0.13}, {"Pd": 0.0}], "moment_within_spheres_of_topmost_atoms_μB": [{"Pd": 0.22, "Fe": 3.59}, {"Pd": 0.35, "Fe": 3.58}], "their_moment_within_spheres_in_the_crystal_μB": [{"Pd": 0.26, "Fe": 3.58}, {"Pd": 0.37, "Fe": 3.58}]}, "ground_state": {"method": "r²SCAN", "program": "dft", "energy_above_hull_meV_per_atom": 5, "magnetic_order": "ferromagnetic"}, "notes_on_the_results": {"notes": ["Another cut of this face gives 1.91 J/m², as the mean of its two sides.", "Another cut of this face gives 1.93 J/m²."]}, "run_times": {"this_property": ["The learned potential PET-OMat, first guess at the structure, which DFT may not use (8 atoms): 17 s on 4 vCPUs (AMD EPYC).", "The learned potential PET-OMat, screening and relaxations of candidate slabs, 3 runs (at most 96 atoms): from 36 s (1 face) to 2.9 min (14 faces) on 16 vCPUs (AMD EPYC), summing to 4.2 min.", "r²SCAN relaxation in a fixed cell (40 atoms, 28 k-points, spin-polarised, cell with vacuum, 4 steps): 78 s on 16 vCPUs (AMD EPYC).", "r²SCAN relaxation in a fixed cell (16 atoms, 100 k-points, spin-polarised, cell with vacuum, 4 steps): 2.4 min on 4 vCPUs (Intel Xeon Platinum 8488C).", "r²SCAN single point (40 atoms, 60 k-points, spin-polarised, cell with vacuum): 1.8 min on 16 vCPUs (AMD EPYC).", "r²SCAN single point (8 atoms, 1,740 k-points, spin-polarised): 8 s on one H100 GPU.", "r²SCAN single point, 2 runs (spin-polarised): 99 s (16 atoms, 196 k-points, cell with vacuum) and 3.4 min (8 atoms, 1,764 k-points) on 4 vCPUs (Intel Xeon).", "r²SCAN relaxation in a fixed cell, 3 runs (spin-polarised, cell with vacuum, 4 steps): from 1.9 min (48 atoms, 30 k-points) to 2.1 min (24 atoms, 50 k-points) on 16 vCPUs (AMD EPYC), summing to 6.2 min.", "r²SCAN single point, 5 runs (spin-polarised): from 61 s (8 atoms, 1,764 k-points) to 3.6 min (48 atoms, 56 k-points, cell with vacuum) on 16 vCPUs (AMD EPYC), summing to 10 min.", "Together these used 6.9 vCPU-hours and 8 s of an H100.", "These runs were for 5 cuts of its faces together."]}}